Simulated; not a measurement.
{"step": "CH3OH* → CH3O* + H*", "covered_by": "O*, 6 in the cell, or 5.9 a nm²", "face": "Ru(0001)", "about": "Part of a network of reactions for the thermal atomic layer deposition of Ru on itself. The slab was cut from the crystal at rev-vdW-DF2's lattice (a = 2.711, c = 4.276 Å), and is 6.4 Å thick, with its lowest 50% of atoms held. In rev-vdW-DF2's tests of this slab with Cl, CO and an adatom, a finer k-mesh than the energies' moved an energy of adsorption by up to 0.01 eV (0.5%), a wider cell (where the site was the same) by 0.01 eV (0.6%), and more held layers by 0.07 eV (3.3%), where the percentages are of those energies' mean size.", "method": "Plane-wave PAW DFT in our DFT code. rev-vdW-DF2 made the structures and vibrations, from starts that learned potentials proposed, and r²SCAN+rVV10, optB88-vdW and RPBE are single points on those structures. optB88-vdW is close kin to rev-vdW-DF2, so their agreement shows little. RPBE has no dispersion, so it binds large fragments too weakly, to the slab and to each other. A star marks what is adsorbed. Energies are electronic, with no zero-point energy unless they say so. PET-MAD ran with D3 dispersion. The slab is Ru64, with its lowest 32 atoms held, in a cell of 1.02 nm² by 25 Å, with a dipole correction. Its k-mesh is 2×2 shifted for structures and 3×3 shifted for energies, which are extrapolated from a Gaussian smearing of 0.2 eV. Each energy had a search for lower electronic states. rev-vdW-DF2's also tested for a magnet, and the other methods have spin only where it found one. In a bond or a structure the slab's atoms are marked (s) and the layer's (l), and z is from the slab's highest atom under the layer alone. Atoms count as bonded within 1.22 times the sum of their covalent radii plus 0.1 Å, and hollows of different stacking aren't told apart. Wavenumbers are with the slab held still, so by the reduced mass the stretch of a bond to one of its atoms is too low, by up to about half where that atom is much the lighter. The layer is held still too, so the stretch of a heavy atom's bond to one of its light atoms can be several times too low. The layer's copies are spectators, and whatever the equation names is added to them. Every structure has that same count, which stay whole on the slab but are arranged anew, and its energy is taken against the layer alone, as its own search arranged it, which needn't be the lowest way. What is added can squeeze the spectators into the rest of a small cell, which can cost more than on a wide face at this coverage. Only a metal atom that is added, bare or in a complex, may bond to spectators, and not if one of its ligands is their like. Any other bond to one counts as another species, and so as another step. Whether such a layer would form, or last at a process's temperature, isn't tested here. Each reactant and product is at its lowest found, in a cell of its own with the whole layer.", "the_layer_alone_in_rev-vdW-DF2": {"copies_by_their_bonds": {"O to 3 Ru": 6}}, "search": "The learned potential PET-MAD began 18 scans and 40 guesses with the bonds half made, tried tops in 64 further arrangements of the spectators, and refined the lowest. DFT tried 3 of its lowest paths, and a lower one may exist. Moves between sites, of the spectators too, are taken to be faster than the step.", "known_errors": ["Against 15 barriers of small molecules on Ru, Rh, Ir and NiAl, derived from measurements (three are those of functionals that match molecular beams, one of them RPBE), the mean absolute error was 0.41 eV (46% of the mean size) in rev-vdW-DF2, 0.50 (55%) in r²SCAN+rVV10, 0.35 (39%) in optB88-vdW and 0.16 (18%) in RPBE. On average rev-vdW-DF2 put the 7 from the gas 0.56 eV (77%) too low, the 5 splittings on the surface 0.29 eV (31%) too low and the 3 recombinations 0.28 eV (22%) too high. In rev-vdW-DF2, 29 differences between them of over 0.2 eV (0.87 on average) were 58% off, and 86% had the right sign. So rev-vdW-DF2 missed our pass mark (0.2 eV and 25%, with differences under 50% off and 85% right in sign). RPBE met it. Trends between faces are barely tested. No measured case had a halogen, a precursor or a large ligand, or was on Mo or a silicide.", "That check is of clean faces. Among spectators only two values were checked, water's binding among O on Ru and CO's barrier to burning among O on Rh (with 0.44 of a layer, against the measured 0.5), and the mean absolute error was 0.18 eV (20% of the mean size) in rev-vdW-DF2, 0.33 (37%) in r²SCAN+rVV10, 0.18 (21%) in optB88-vdW and 0.27 (30%) in RPBE. These are too few for a pass.", "A lower arrangement may exist. A fragment that is no step's reactant has seldom had such a start.", "Of 161 random states and tops on covered faces, a search twice as long from another seed found one lower by over 0.1 eV for 29 (18%), by 1.12 eV at most, and only a higher one for 25. It found one for 1 of the 2 that had none.", "In 14 random cases with no spin in the narrower cells, VASP's r²SCAN+rVV10 gave the saddles' heights over their two ends within 0.008 eV of this program's on average (1.0% of their mean size), and 0.04 eV at worst."], "outcome": "The top is a saddle that was converged on DFT's forces, with a negative curvature along its mode. DFT relaxations from its two sides gave the structures before and after it. Those could stop at 0.05 eV/Å, so either may be a shelf and no true minimum.", "top_above_the_reactants_eV": {"covered": {"rev-vdW-DF2": 1.02, "r²SCAN+rVV10": 1.12, "optB88-vdW": 1.08, "RPBE": 1.14, "range": "0.12 eV, 11% of their mean size (0.10 eV without RPBE)"}, "clean": {"rev-vdW-DF2": 0.74, "r²SCAN+rVV10": 0.8, "optB88-vdW": 0.78, "RPBE": 0.84}}, "top_above_the_free_molecule_eV": {"covered": {"rev-vdW-DF2": -0.01, "r²SCAN+rVV10": -0.09, "optB88-vdW": 0.0, "RPBE": 0.83, "range": "0.92 eV, 396% of their mean size (0.09 eV without RPBE)", "signs": "differ, but only by RPBE's"}, "clean": {"rev-vdW-DF2": -0.02, "r²SCAN+rVV10": -0.11, "optB88-vdW": 0.0, "RPBE": 0.72}}, "top_above_the_products_eV": {"covered": {"rev-vdW-DF2": 0.85, "r²SCAN+rVV10": 0.97, "optB88-vdW": 0.84, "RPBE": 0.76, "range": "0.21 eV, 25% of their mean size (0.13 eV without RPBE)"}, "clean": {"rev-vdW-DF2": 1.43, "r²SCAN+rVV10": 1.57, "optB88-vdW": 1.43, "RPBE": 1.3}}, "reaction_energy_eV": {"covered": {"rev-vdW-DF2": 0.17, "r²SCAN+rVV10": 0.15, "optB88-vdW": 0.25, "RPBE": 0.38, "range": "0.23 eV, 97% of their mean size (0.10 eV without RPBE)", "signs": "agree"}, "clean": {"rev-vdW-DF2": -0.69, "r²SCAN+rVV10": -0.77, "optB88-vdW": -0.65, "RPBE": -0.46}}, "rise_of_the_top_from_the_clean_face_eV": {"rev-vdW-DF2": 0.01, "r²SCAN+rVV10": 0.02, "optB88-vdW": 0.0, "RPBE": 0.11, "range": "0.11 eV, of values near zero (0.02 eV without RPBE)", "signs": "too near zero to tell"}, "rates": {"about": "By transition-state theory, at kT/h over the highest in free energy of the top and the two sides, with no tunnelling, diffusion or count of equivalent paths. Where two fragments meet, a constant is per site, and is to be multiplied by both coverages. The adsorbate's atoms vibrate harmonically on a rigid slab, with imaginary modes and those under 50 cm⁻¹ raised to that, which understates the entropy of what is loosely bound. They leave out the layer's own vibrations and the entropy of its arrangements.", "°C": [200, 300, 400], "forward": {"rev-vdW-DF2_zero_point_change_to_the_top_eV": -0.24, "rev-vdW-DF2_prefactor_over_the_top_at_300_°C_per_s": "5.3e+12", "log10_rate_constant_per_s": {"rev-vdW-DF2": [4.3, 5.8, 6.9], "r²SCAN+rVV10": [3.3, 5.0, 6.2], "optB88-vdW": [3.6, 5.3, 6.4], "RPBE": [3.0, 4.8, 6.0], "range": [1.3, 1.0, 0.9], "range_without_RPBE": [1.0, 0.8, 0.7]}}, "backward": {"rev-vdW-DF2_zero_point_change_to_the_top_eV": -0.08, "rev-vdW-DF2_prefactor_over_the_top_at_300_°C_per_s": "1.4e+13", "log10_rate_constant_per_s": {"rev-vdW-DF2": [4.8, 6.3, 7.4], "r²SCAN+rVV10": [3.6, 5.3, 6.5], "optB88-vdW": [5.0, 6.5, 7.5], "RPBE": [5.8, 7.2, 8.1], "range": [2.2, 1.9, 1.6], "range_without_RPBE": [1.4, 1.2, 1.0]}}, "from_the_gas": {"about": "Of an ideal gas that is trapped at every collision, and then either leaves or takes this step, on 15 sites a nm². It assumes a free way to where the path begins, which may be a ready hole in the layer, so the real chance may be orders of magnitude lower.", "collisions_per_site_and_s_at_10_Pa": [14000.0, 13000.0, 12000.0], "log10_chance_per_collision_if_the_way_in_is_free": {"rev-vdW-DF2": [-2.2, -2.3, -2.4], "r²SCAN+rVV10": [-1.3, -1.6, -1.8], "optB88-vdW": [-2.2, -2.4, -2.5], "RPBE": [-11.1, -9.7, -8.7], "range": [9.8, 8.1, 6.9], "range_without_RPBE": [0.9, 0.8, 0.7]}}}, "in_rev-vdW-DF2": {"apart": {"CH3OH*": "O to 1 Ru", "CH3O*": "O to 3 Ru", "H*": "H to 3 Ru"}, "along_the_path": {"before": {"eV_against_the_top_on_the_structures_mesh": -0.99, "parting_O5–H6_Å": 0.98, "bonded": "O to 1 Ru"}, "top": {"eV_against_the_top_on_the_structures_mesh": 0.0, "parting_O5–H6_Å": 1.47, "bonded": "O to 1 Ru; H to 1 Ru"}, "after": {"eV_against_the_top_on_the_structures_mesh": -0.62, "parting_O5–H6_Å": 3.28, "bonded": "O to 1 Ru; H to 3 Ru"}}, "at_the_top": {"bonds_to_the_slab_Å": {"O5–Ru(s)": [2.05], "H6–Ru(s)": [1.92]}, "own_bonds_Å": {"C1–H2": 1.1, "C1–H3": 1.1, "C1–H4": 1.1, "C1–O5": 1.43}, "bader_charge_e": -0.28, "bader_charges_e": {"C1": 0.47, "H2": 0.03, "H3": 0.03, "H4": 0.04, "O5": -0.95, "H6": 0.1}, "work_function_eV": {"the_layer_alone": 5.8, "with_it": 5.45}, "wavenumbers_cm-1": "1133i 88 115 130 185 232 389 690 867 981 1110 1116 1398 1422 1429 2915 2987 2990", "to_the_nearest_spectators_Å": ["H4–O(l) 2.37", "H2–O(l) 2.70", "O5–O(l) 2.88"], "structure_Å": "C1 0.00 0.00 2.94; H2 0.06 1.10 2.89; H3 -0.45 -0.30 3.90; H4 1.01 -0.42 2.87; O5 -0.85 -0.49 1.90; H6 -0.60 -1.79 1.26; Ru(s) -0.67 -0.14 -0.11; Ru(s) 0.60 -2.57 -0.01; O(l) 1.98 -1.72 1.13; O(l) -0.77 2.96 1.12; O(l) -3.33 -1.72 1.10"}}, "doubts": ["The barrier to getting through the layer from the gas has no estimate here, and may be what limits this step."], "run_times": ["a search for a fragment's layers with the learned potential PET-MAD (82 atoms): 707 s on 16 vCPUs (AMD EPYC).", "anneals by molecular dynamics, and relaxations with a learned potential, and not DFT (70 atoms): 83 s on one shared H100.", "relaxations with a learned potential, and not DFT (70 atoms): 1 s on one shared H100.", "rev-vdW-DF2 relaxation of a slab in our DFT code, 4 runs (70 atoms): 28 to 40 s each on 16 vCPUs (AMD EPYC).", "rev-vdW-DF2 single point on a slab in our DFT code, with a search for lower electronic states, 4 runs (70 to 76 atoms): 23 to 627 s each on 16 vCPUs (AMD EPYC, Intel Xeon).", "a search for a fragment's poses with the learned potential PET-MAD (70 atoms): 134 s on 16 vCPUs (AMD EPYC).", "a search for a step's saddles with the learned potential PET-MAD, 2 runs (70 to 76 atoms): 313 to 1,046 s each on 16 vCPUs (AMD EPYC, Intel Xeon).", "a search for a fragment's poses among spectators with the learned potential PET-MAD (76 atoms): 280 s on 16 vCPUs (AMD EPYC).", "rev-vdW-DF2 search for a saddle and its ends in our DFT code, with the learned potential PET-MAD choosing the steps (76 atoms): 1,336 s on 16 vCPUs (Intel Xeon).", "r²SCAN+rVV10 single point on a slab in our DFT code, with a search for lower electronic states, 2 runs (70 to 76 atoms): 134 to 520 s each on 16 vCPUs (AMD EPYC, Intel Xeon).", "optB88-vdW single point on a slab in our DFT code, with a search for lower electronic states, 2 runs (70 to 76 atoms): 44 to 112 s each on 16 vCPUs (AMD EPYC, Intel Xeon).", "RPBE single point on a slab in our DFT code, with a search for lower electronic states, 2 runs (70 to 76 atoms): 31 to 44 s each on 16 vCPUs (AMD EPYC).", "rev-vdW-DF2 force constants of an adsorbate by finite differences in our DFT code (76 atoms): 527 s on 16 vCPUs (AMD EPYC)."]}